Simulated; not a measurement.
{"formula": "CoFeAlSe4", "space_group": "P4_122", "property": "effective masses", "method": {"name": "r²SCAN without spin–orbit coupling or phonons, as the bare bands' conductivity masses, averaged over each edge's carriers at 300 K", "program": "The DFT code and BoltzTraP2 26.3.1", "known_error": "We have no test on magnets or on bands as narrow as its holes', whose masses depend strongly on the functional, and whose real carriers often hop as small polarons."}, "notes": ["A carrier's mass is the harmonic mean over directions.", "The distance to the next band is the least at one k-point, among the states within 0.1 eV of the edge.", "The masses are averaged over magnetic domains.", "The moments are held in their order, which a real crystal may have lost at 300 K. Another order, even of nearly the same energy, can halve or double a heavy mass.", "The remaining notes are on the crystal's structure and ground state.", "r²SCAN's large moments can open a gap in a chalcogenide or pnictide of Fe, Co or Ni that is really a metal, as FeSe is, though a real gap may also be over twice as wide.", "r²SCAN can choose the wrong magnetic order, or give one to a crystal that really has none."], "caution": "Some of these results are doubtful; see the notes after them.", "structure": {"cell": {"a": 7.327, "c": 10.24}, "sites": [["Co", "4a", 0, 0.2436, 0], ["Fe", "4c", 0.2497, 0.2497, 0.375], ["Al", "4b", 0.5, 0.2419, 0], ["Se", "8d", 0.0178, 0.2363, 0.7647], ["Se", "8d", 0.2391, 0.4728, 0.997]], "relaxed_in": "r²SCAN", "starting_structure": "a calculated one from the Open Quantum Materials Database"}, "values": {"electron_mass_mₑ": 2.3, "electron_masses_by_direction_mₑ": {"in the ab plane": 1.8, "along c": 5.2}, "electron_density_of_states_mass_mₑ": 2.6, "effective_density_of_conduction_states_at_300_K_per_cm3": 1.1e+20, "distance_to_the_next_conduction_band_of_its_spin_eV": 0.0, "hole_mass_mₑ": 5.5, "hole_masses_by_direction_mₑ": {"in the ab plane": 4.5, "along c": 9.5}, "hole_density_of_states_mass_mₑ": 6.1, "effective_density_of_valence_states_at_300_K_per_cm3": 3.8e+20, "distance_to_the_next_valence_band_of_its_spin_eV": 0.0}, "ground_state": {"method": "r²SCAN", "program": "dft", "energy_above_hull_meV_per_atom": 49, "magnetic_order": "antiferromagnetic"}, "notes_on_the_results": {"notes": ["The gap of these bands, 0.41 eV, is well under HSE06's, 1.78, but HSE06 can overstate the gaps of such compounds, so either may be the nearer.", "The real crystal may be a metal, without these band edges.", "The magnetic cell is twice as large as the crystal's primitive cell. That folds the bands, so the next band can be the same one, brought from another wavevector."]}, "run_times": {"this_property": ["r²SCAN single point with band energies, 8 runs (56 atoms, 96 k-points, spin-polarised): from 7.4 min (bands at 1 k-point) to 32 min (bands at 178 k-points) on 16 vCPUs, summing to 2.5 h.", "BoltzTraP2, band interpolation and Boltzmann transport (56 atoms, 30 bands, 262 irreducible k-points): 5 s on 4 vCPUs (Intel Xeon).", "Together these used 40 vCPU-hours."]}}